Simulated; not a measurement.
{"subject": "Si₃Ge with Sn on 2.08% of the Ge sites (2.5×10²⁰ cm⁻³)", "series": ["Dopants on 2.08% of the Ge sites of Si₃Ge (2.5×10²⁰ cm⁻³)", "Sn on Ge in Si₃Ge"], "host": {"name": "Si₃Ge", "space_group": "P-4m2", "conventional_vectors_ang": {"a": [0.0, -3.886, 0.0], "b": [3.886, 0.0, 0.0], "c": [0.0, 0.0, 5.493]}, "about": "Its lattice was relaxed beforehand in our DFT code, with r²SCAN. It's an ordered model of an alloy whose real crystals are usually disordered.", "conduction_edge_at": "M", "valence_edge_at": "Γ"}, "cell": {"about": "One neutral dopant in a periodic cell with the undoped lattice, so the dopants form an ordered array, all of them substitutional, with no pairs, clusters or compensating defects. It doesn't show whether so much can be dissolved, or how much of it would be active in a real sample. In particular, one neutral dopant can't form a negative DX centre by taking another's electron.", "formula": "Ge47Si144Sn", "nearest_dopants_apart_ang": 15.5, "vectors_ang": [[15.542, 0.0, 0.0], [0.0, 15.542, 0.0], [0.0, 0.0, 16.478]]}, "structure": {"method": "r²SCAN in VASP 6.6.1 (our patched build), on a k-mesh of 3×3×3, through Γ, with our own optimiser. PBEsol first relaxed 6 starts with no symmetry in a cell of 64 atoms: the dopant on its site, with its neighbours moved out or in, with a bond broken in either of two ways, and shaken. r²SCAN then relaxed the lowest few there, each with the symmetry that it nearly had, and the best once more with no symmetry and a bond stretched. The lowest, and up to three others that might be lower at this concentration, were then relaxed in this cell. A form with less symmetry is taken only if it's lower by about 0.03 eV. In r²SCAN, a dopant whose valence differs from the replaced atom's began with a moment, and unless one is given lost it, or was lower without it. A hybrid's own relaxation, which wasn't run, might trap a carrier that this leaves free.", "site": "Ge site, beside 4 Si", "point_group": "-42m", "keeps_the_site's_symmetry": true, "dopant's_move_ang": 0.0, "bonds_ang": ["Si 2.532", "Si 2.532", "Si 2.532", "Si 2.532"], "the_replaced_atom's_bonds_ang": ["Si 2.396", "Si 2.396", "Si 2.396", "Si 2.396"], "atoms_near_the_dopant_ang": ["Sn 0.000 0.000 0.000", "Si 0.000 2.050 1.485", "Si 2.050 0.000 -1.485", "Si 0.000 -2.050 1.485", "Si -2.050 0.000 -1.485", "Ge 0.000 3.914 -0.001", "Ge 0.000 -3.914 -0.001", "Ge 3.914 0.000 0.001", "Ge -3.914 0.000 0.001", "Si 1.960 1.963 2.776", "Si 1.963 1.960 -2.776", "Si 1.960 -1.963 2.776", "Si 1.963 -1.960 -2.776", "Si -1.960 1.963 2.776", "Si -1.963 1.960 -2.776", "Si -1.960 -1.963 2.776", "Si -1.963 -1.960 -2.776"]}, "lattice_strain": {"method": "r²SCAN in VASP 6.6.1 (our patched build): the doped cell's stress, less the undoped cell's and corrected for the plane waves' cutoff and the forces left on its atoms, over the host's stiffness. This is the strain that would free the cell, to first order, averaged over the dopant's orientations. It includes the free carriers' own effect. The bands below are at the undoped lattice, and the gap's further change is the undoped host's under this strain, in r²SCAN.", "known_error": "Against measured lattices, for 17 dopants in Si, Ge, diamond, GaAs, GaSb and two oxides, the median error in the strain over the dopants' density was 0.25 Å³, or 9%, with every sign right, which passed our check. In those oxides, Nb's in SrTiO₃ was 1% too large, and Sn's in In₂O₃ 37% too small. It has no layered host.", "mean_linear_strain_percent": 0.083, "by_axis_percent": {"across c": 0.082, "along c": 0.086}, "linear_strain_over_the_dopants'_density_ang3": 3.31, "gap's_further_change_eV": 0.005}, "bands": {"method": "Each method is a self-consistent run in VASP 6.6.1 (our patched build) on the structure above, with a Gaussian smearing of 0.08 eV and no spin–orbit coupling. Our own script unfolds its orbitals by projecting them on the host's Bloch states. A doped cell's band edge is where most of the weight of the host's edge state has gone, so the dopant's own states may lie in the gap beyond it. Where the dopant splits degenerate states, an edge or valley is the mean of those that fold onto one k-point of the cell. Changes are from the same cell with no dopant, and an edge's own shift is against the mean potential at the cores of the host's atoms beyond the dopant's neighbours. A share on an atom is that of the weight within all the atoms' spheres. Carriers count as free where over half of their orbital (or 35%, if that gives a whole number of them) lies on the host's few states nearest the edge, or nearly all on its nearest dozen, and the edge itself holds some. Two filled orbitals that share one such state evenly count as one. The plane waves reach 330 eV, with the PAW files Ge_GW, Si_GW and Sn_d. The array folds host states near the conduction edge onto each other, and the dopant's self-consistent potential mixes them. The scattering potential is the root-mean-square matrix element between those that first become nearly level, about 0.18 eV from the edge and 0.38 Å⁻¹ apart, times the cell's volume. Where a second band is nearly level at the same wavevector, the mean includes the element with it too, which may be zero by symmetry. In the Born approximation the rate of scattering between them goes as its square. It isn't a mobility, and says nothing of scattering between other states. It's left out where the dopant mixes them strongly with further levels.", "known_error": "For 11 isovalent dopants in tetrahedral hosts and In₂O₃, HSE06's change of gap, with the lattice free, always had the measured sign, and a median error of 0.02 eV, or 18% (15 to 34% in the meta-GGAs). It missed our check on the differences between one host's dopants. In our tests on F in ZnO and Al in Si, a cutoff of 620 eV with finer grids moved the meta-GGAs' change of gap, Fermi level and mass by at most 1%. For Al in 54 atoms of Si, a finer k-mesh moved HSE06's by 3%, 1% and under 1%. The array's shape matters. For 147 dopants in two shapes of cell, scaled to one concentration, r²SCAN's change of gap differed by a median of 0.012 eV (28% of it), and for one in ten by over 0.04 eV, or more than its own size.", "r²SCAN, a meta-GGA": {"k_mesh": "3×3×3, through Γ", "spin": "It was run without spin.", "outcome": "It gives no free carriers.", "undoped_gap_eV": 0.553, "gap_change_eV": -0.011, "conduction_edge": {"shift_eV": -0.001, "weight_kept_percent": 100, "on_the_dopant_percent": 1.0}, "valence_edge": {"shift_eV": 0.01, "weight_kept_percent": 99, "on_the_dopant_percent": 1.4}, "gap_between_the_cell's_filled_and_empty_bands_at_the_k_points_run_eV": 0.542, "next_valleys": [{"band": "conduction", "at": "0.33 of the way from Γ to Z", "from_the_edge_when_undoped_eV": 0.189, "change_eV": 0.001}], "conduction_band_at_the_level_that_one_electron_for_each_dopant_would_reach": {"slope_over_the_undoped_band's": 1.0, "at_each_pair_of_k_points": [1.0, 1.0], "with_only_the_seven_nearest_put_down_to_the_array": 1.0, "with_the_array's_own_slowing": 1.0, "weight_kept_percent": 100, "on_the_dopant_percent": 1.0, "mostly_in_its_shell": "s", "on_the_replaced_atom_when_undoped_percent": 0.9}, "scattering_potential_for_electrons_eV_ang3": 17.0}, "TASK, a meta-GGA made for band gaps": {"k_mesh": "3×3×3, through Γ", "spin": "It was run without spin.", "outcome": "It gives no free carriers.", "undoped_gap_eV": 0.756, "gap_change_eV": -0.014, "conduction_edge": {"shift_eV": -0.003, "weight_kept_percent": 100, "on_the_dopant_percent": 1.0}, "valence_edge": {"shift_eV": 0.011, "weight_kept_percent": 99, "on_the_dopant_percent": 1.4}, "gap_between_the_cell's_filled_and_empty_bands_at_the_k_points_run_eV": 0.743, "next_valleys": [{"band": "conduction", "at": "0.33 of the way from Γ to Z", "from_the_edge_when_undoped_eV": 0.254, "change_eV": 0.002}], "conduction_band_at_the_level_that_one_electron_for_each_dopant_would_reach": {"slope_over_the_undoped_band's": 1.0, "at_each_pair_of_k_points": [1.0, 1.0], "with_only_the_seven_nearest_put_down_to_the_array": 1.0, "with_the_array's_own_slowing": 1.0, "weight_kept_percent": 100, "on_the_dopant_percent": 1.0, "mostly_in_its_shell": "s", "on_the_replaced_atom_when_undoped_percent": 0.9}, "scattering_potential_for_electrons_eV_ang3": 20.0}, "LAK, a meta-GGA made for gaps and bonding": {"k_mesh": "3×3×3, through Γ", "spin": "It was run without spin.", "outcome": "It gives no free carriers.", "undoped_gap_eV": 0.929, "gap_change_eV": -0.012, "conduction_edge": {"shift_eV": -0.001, "weight_kept_percent": 100, "on_the_dopant_percent": 1.0}, "valence_edge": {"shift_eV": 0.012, "weight_kept_percent": 99, "on_the_dopant_percent": 1.6}, "gap_between_the_cell's_filled_and_empty_bands_at_the_k_points_run_eV": 0.917, "next_valleys": [{"band": "conduction", "at": "0.33 of the way from Γ to Z", "from_the_edge_when_undoped_eV": 0.156, "change_eV": 0.0}], "conduction_band_at_the_level_that_one_electron_for_each_dopant_would_reach": {"slope_over_the_undoped_band's": 1.0, "at_each_pair_of_k_points": [1.0, 1.0], "with_only_the_seven_nearest_put_down_to_the_array": 1.0, "with_the_array's_own_slowing": 1.0, "weight_kept_percent": 100, "on_the_dopant_percent": 1.0, "mostly_in_its_shell": "s", "on_the_replaced_atom_when_undoped_percent": 0.9}, "scattering_potential_for_electrons_eV_ang3": 16.0}, "no_result": {"HSE06": "It wasn't run in this cell."}, "agreement": "The methods agree on the number of free carriers. At the undoped lattice the gap narrows in r²SCAN, TASK and LAK."}, "run_times": ["PBEsol relaxation of a doped cell in VASP, 6 runs (64 atoms): 159 to 414 s each on 8 vCPUs (AMD EPYC).", "r²SCAN relaxation of a doped cell in VASP (64 atoms): 389 s on 16 vCPUs (AMD EPYC).", "r²SCAN relaxation of a doped cell in VASP, 2 runs (64 to 192 atoms): 833 to 1,639 s each on 32 vCPUs (AMD EPYC).", "r²SCAN bands of the doped cell in VASP (192 atoms): 1,404 s on 32 vCPUs (AMD EPYC).", "r²SCAN bands of the undoped cell in VASP (192 atoms): 1,219 s on 32 vCPUs (AMD EPYC).", "TASK bands of the doped cell in VASP (192 atoms): 1,864 s on 32 vCPUs (Intel Xeon).", "TASK bands of the undoped cell in VASP (192 atoms): 1,867 s on 32 vCPUs (Intel Xeon).", "LAK bands of the doped cell in VASP (192 atoms): 1,883 s on 32 vCPUs (AMD EPYC).", "LAK bands of the undoped cell in VASP (192 atoms): 1,944 s on 32 vCPUs (AMD EPYC).", "r²SCAN stress of the doped cell in VASP (192 atoms): 2,268 s on 32 vCPUs (AMD EPYC).", "r²SCAN stress of the undoped cell in VASP (192 atoms): 2,603 s on 32 vCPUs (AMD EPYC)."]}